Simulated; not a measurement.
{"formula": "NiF2", "space_group": "P4_2/mnm", "property": "relaxed structure and ground state", "method": {"name": "r²SCANh", "program": "dft", "in_general": "The crystal is relaxed with density functional theory in a plane-wave PAW code, using r²SCANh, a hybrid of r²SCAN with a tenth of exact exchange, with spin. DFT starts from a learned potential's guess (PET-MAD or PET-OMat) where that lies near the starting structure, and from the starting structure too where the guess goes far. A few collinear magnetic orders are tried wherever a moment survives, and the relaxation keeps the starting symmetry unless such an order lowers it. All this is at 0 K, for perfectly ordered crystals, without zero-point energy, spin–orbit coupling, a Hubbard U or long-range dispersion forces. Here r²SCAN relaxes each crystal first and searches its magnetic orders. r²SCANh then relaxes it again on a coarser k-mesh, and its energy is corrected to the usual mesh by the change that r²SCAN shows between the two. That leaves an error of about 2 meV per atom in an insulator, and up to 20 in a metal. Where both functionals give a crystal no moments and a gap of over 0.15 eV, and r²SCAN shows that the coarser mesh displaces its structure, that is corrected in the same way.", "caveats": ["Elemental Ni's magnetic order and energy are in doubt, since its d orbitals have several states. In our tests in HSE06, a ferromagnet of lower symmetry lay 0.05 eV per atom below the cubic one that was compared."]}, "notes": ["Elemental Ni's magnetic order and energy are in doubt, since its d orbitals have several states. In our tests in HSE06, a ferromagnet of lower symmetry lay 0.05 eV per atom below the cubic one that was compared."], "structure": {"cell": {"a": 4.642, "c": 3.061}, "sites": [["Ni", "2a", 0, 0, 0], ["F", "4f", 0.303, 0.303, 0]], "relaxed_in": "r²SCANh", "starting_structure": "a measured one from the Crystallography Open Database", "before_relaxation": {"space_group": "P4_2/mnm", "cell": {"a": 4.65, "c": 3.084}, "sites": [["Ni", "2a", 0, 0, 0], ["F", "4f", 0.3036, 0.3036, 0]]}}, "values": {"volume_Å3_per_atom": 10.99, "density_g_per_cm3": 4.87, "formation_energy_eV_per_atom": -2.529, "band_gap_eV": 5.06, "least_direct_gap_eV": 5.09, "magnetic_order": "antiferromagnetic", "net_spin_moment_μB_per_formula_unit": 0.0, "largest_atomic_spin_moment_μB": 1.74}, "measured": ["Measured at an unlisted temperature: a = 4.650 Å and c = 3.084 Å (Costa et al., Acta Crystallographica B, 1993; COD 2100985). The relaxed volume is 1.1% smaller. In the measured cell, the relaxed fractional coordinates put every atom within 0.01 Å of its measured place."], "notes_on_the_results": {"notes": ["Relaxed NiF₂: space group P4_2/mnm, 6 atoms in the primitive cell, 10.99 Å³ per atom, 4.87 g/cm³", "Neighbours: Ni has 6 F (2 at 1.99 and 4 at 2.00 Å) [NiF₆ octahedron, angles 80 to 100°]. F has 3 Ni (1 at 1.99 and 2 at 2.00 Å). The shortest Ni–Ni distance is 3.06 Å.", "Formation energy: −2.529 eV per atom, from ferromagnetic fcc Ni (space group Fm-3m) and F₂ molecules.", "Magnetism: antiferromagnetic, with no net moment. Spins are parallel out to 3.06 Å, and opposed in all of the Ni–Ni pairs at 3.62 Å and in none at 4.64 Å. The spins form alternating (100) layers, 2.3 Å apart. The moments within atomic spheres, whose radii are about 0.4 of each atom's shortest bond and so grow with it, are Ni ±1.74, F ±0.03 μB. r²SCAN searched the magnetic orders from ten collinear starts, and its best with opposed spins was then relaxed in r²SCANh, as were parallel spins. In r²SCANh it lies 21 meV per Ni below them. In r²SCAN itself, the best order with opposed spins lies 32 meV per Ni below parallel spins.", "r²SCAN had relaxed the crystal to 11.03 Å³ per atom.", "Band gap (r²SCANh): 5.06 eV, indirect, from Γ to M. The least direct gap is 5.09 eV, at M. On this structure r²SCAN's gap is 3.04 eV, and its least direct gap is 3.09 eV."]}, "run_times": {"this_calculation": ["r²SCAN single point, 20 runs: from 3 s (6 atoms, 90 k-points, light settings) to 23 s (6 atoms, 588 k-points, spin-polarised) on 4 vCPUs, summing to 3.2 min.", "r²SCAN relaxation (6 atoms, 128 k-points, spin-polarised, 5 steps): 13 s on 4 vCPUs (AMD EPYC).", "r²SCAN relaxation (6 atoms, 512 k-points, spin-polarised, 4 steps): 17 s on 16 vCPUs (AMD EPYC).", "r²SCANh single point, 4 runs (6 atoms, 54 k-points, spin-polarised): 8 to 19 s each on 16 vCPUs, summing to 59 s.", "PBEsol+U single point, 2 runs (6 atoms, 54 k-points, spin-polarised): 2 to 3 s each on 4 vCPUs.", "r²SCANh relaxation, 2 runs (6 atoms, 54 k-points, spin-polarised, 4 steps): 32 to 59 s each on 16 vCPUs.", "r²SCAN single point with band energies, 2 runs (6 atoms, 588 k-points, spin-polarised): 18 s (bands at 24 k-points) and 24 s (bands at 168 k-points) on 4 vCPUs (Intel Xeon).", "r²SCANh single point with band energies (6 atoms, 108 k-points, bands at 3 k-points, spin-polarised): 1.8 min on 16 vCPUs (Intel Xeon).", "Together these used 91 vCPU-minutes."]}}